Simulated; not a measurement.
{"formula": "Sr2TmNbO6", "space_group": "Imm2", "property": "core-level shift in X-ray photoemission", "of": {"line": "Tm 3d", "reference": "thulium, in space group 194"}, "method": {"name": "r²SCAN without spin–orbit coupling, with a core electron taken out of one atom in a supercell of 80 atoms, and the valence electrons relaxed (ΔSCF). Our own script subtracts the reference crystal's result", "program": "VASP 6.6.1, with our DFT code and pydefect 0.10.1 for a charged supercell's images", "known_error": "We have set no line of Tm against a measurement, and it may miss by more than other elements' did. In our tests on 16 lines of oxides with a gap, 11 shifts were 0.4 to 1.5 eV above the measured ones, by 1.1 on average, and the others, which were Ti's and those of the narrow-gap Bi₂O₂Se, were up to 0.8 below them."}, "notes": ["The hole leaves the supercell charged. The screening part includes a correction of +0.48 eV for its periodic images, with the electrons' permittivity of 4.2 that our DFT code gives in r²SCAN.", "Counted from the valence band's top, as the known error's measurements of such crystals are too, a shift tells as much of that top as of the atom's charge. Counted from the Fermi level, as most spectra are, the line would lie higher by up to that top's real distance from the conduction band. The top is r²SCAN's, whose error differs between kinds of state, so a small shift between two crystals with unlike tops may be the functional's.", "The 4f electrons of Tm are held in the core, so the line is counted from a valence band's top that leaves out their levels, though those may be the real crystal's highest filled ones.", "The 4f shell of Tm is frozen as in the trivalent ion, so it neither screens a hole nor couples to it. A real line is a multiplet, and lies several eV away if the ion has another valence.", "A positive shift is a higher binding energy than the reference's. The initial-state part is from the level's depth in the ground state, and the screening part is positive where the hole is screened less well than in the reference. Satellites, vibrations and surfaces are left out.", "The level's depth is from the crystal's own cell, and the screening part from two runs of the supercell with the same settings, with the hole and without. There the hole's atom is a species of its own, and the others may have softer PAW files.", "The reference was calculated at its structure as relaxed in r²SCAN.", "The remaining notes are on the crystal's structure and ground state.", "Tm is calculated as trivalent, with its 4f electrons held in the core, so their moment and levels are left out. Its PAW file is pslibrary's, regenerated with an added f projector that was set by agreement with VASP.", "Tm's empty 4f level may really lie below the conduction band, and narrow the gap.", "The gap in r²SCAN is usually too narrow, unless a real 4f level lies inside it."], "values": {"binding_energy_shift_eV": -1.69, "initial_state_part_eV": -4.38, "screening_part_eV": 2.7, "counted_from": "the valence band's top", "reference_counted_from": "the Fermi level"}, "structure": {"cell": {"a": 5.847, "b": 8.267, "c": 5.883}, "sites": [["Sr", "4d", 0, 0.2506, 0], ["Tm", "2a", 0, 0, 0.4759], ["Nb", "2b", 0, 0.5, 0.4731], ["O", "4c", 0.2538, 0, 0.1974], ["O", "4c", 0.2684, 0, 0.7201], ["O", "4d", 0, 0.2611, 0.4546]], "relaxed_in": "r²SCAN", "starting_structure": "a calculated one from the Materials Project"}, "ground_state": {"method": "r²SCAN", "program": "our DFT code", "energy_above_hull_meV_per_atom": 53, "magnetic_order_without_4f_moments": "none"}, "notes_on_the_results": {"notes": ["Only the shift is given, since we have no measured line of the reference to set a scale.", "The remaining notes are on the crystal's structure and ground state.", "The crystal's relaxation began in space group Pnn2 with 20 atoms in the primitive cell, and ended within 0.03 Å of the higher symmetry of space group Imm2.", "The crystal lies 53 meV per atom above another structure of this formula, one built by analogy with a form of Sr₂LuNbO₆, in space group P2_1/c."]}, "run_times": {"this_property": ["Our DFT code, r²SCAN DFPT permittivity and Born charges with their ground state (10 atoms, 4×4×4 k-mesh, 4×4×4 k-mesh for the field's response in a reduced basis, 8×8×8 k-mesh for the sum of the electric susceptibility): 61 s on 16 vCPUs (AMD EPYC).", "pydefect, image-charge correction: 2 s on 4 vCPUs (AMD EPYC).", "Its runs, timed or not, include those on its reference."]}}